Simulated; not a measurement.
{"formula": "SrTeSe3", "space_group": "Pnma", "property": "phonon spectrum", "method": {"name": "harmonic phonons by finite displacements in r²SCAN+rVV10", "program": "Our DFT code for the forces and phonopy 4.13 for the interpolation, with our own scripts for the force constants and sums", "known_error": "In our tests of r²SCAN, 11 of 136 crystals with a measured structure had an imaginary mode, and in 7 crystals whose lowest mode was at 20i to 73i cm⁻¹, VASP's lay within 9 cm⁻¹ of it."}, "notes": ["The force constants are from frozen waves at 8 distinct wavevectors, on a superlattice that is at least 8 Å across.", "The LO–TO splitting is from Born charges and ε∞ found by perturbation theory in our DFT code with r²SCAN.", "The optical frequencies at Γ are without the shift of the longitudinal modes.", "The zone's boundary is listed only where a wave doubles the cell.", "The dispersion's lines are in the reciprocal axes of the conventional cell, and run from Γ up to the wave that doubles the primitive cell. A point with * is interpolated, which is least sure for the lowest branches, and can make a real mode imaginary. At ζ = 0 the longitudinal modes have their shift for that direction. On a superlattice under 10 Å across, a low mode with * can be off by half or more, as one was in our test of HfVGe. A mode with * that lies below the lowest calculated one may be the interpolation's own error.", "A negative frequency is an imaginary one.", "Wavevectors q are in the reciprocal axes of the conventional cell.", "The values leave out spin–orbit coupling.", "The remaining notes are on the crystal's structure and ground state.", "The ground state's band edges weren't searched for again with spin–orbit coupling, so its gap with that may be too wide. The ground state's two gaps alone don't show whether spin–orbit coupling has inverted the bands."], "caution": "Some of these results are doubtful; see the notes after them.", "values": {"has_imaginary_modes": true, "most_imaginary_frequency_cm-1": -54, "most_imaginary_at": "q = (0, 1/2, 0)", "highest_frequency_cm-1": 215, "optical_frequencies_at_gamma_cm-1": [-52, 22, 36, 41, 43, 47, 47, 52, 61, 63, 64, 68, 74, 76, 79, 80, 82, 83, 84, 90, 93, 97, 98, 98, 105, 110, 113, 114, 116, 116, 116, 117, 120, 121, 124, 129, 131, 131, 132, 133, 136, 138, 141, 142, 144, 147, 150, 153, 154, 169, 178, 185, 186, 191, 196, 209, 212], "highest_longitudinal_frequency_at_gamma_cm-1": 215, "frequencies_at_zone_boundary_cm-1": {"q = (0, 1/2, 0)": [-54, -54, -40, -40, 65, 65, 65, 65, 69, 69, 73, 73, 73, 73, 80, 80, 82, 82, 93, 93, 96, 96, 100, 100, 102, 102, 109, 109, 114, 114, 115, 115, 117, 117, 120, 120, 125, 125, 127, 127, 128, 128, 130, 130, 134, 134, 134, 134, 139, 139, 143, 143, 161, 161, 166, 166, 196, 196, 199, 199], "q = (0, 1/2, 1/2)": [-52, -52, -38, -38, 62, 62, 65, 65, 69, 69, 75, 75, 76, 76, 77, 77, 84, 84, 88, 88, 97, 97, 97, 97, 107, 107, 108, 108, 111, 111, 116, 116, 119, 119, 120, 120, 126, 126, 127, 127, 129, 129, 130, 130, 134, 134, 135, 135, 141, 141, 141, 141, 161, 161, 166, 166, 194, 194, 200, 200], "q = (0, 0, 1/2)": [-39, -39, 24, 24, 25, 25, 43, 43, 47, 47, 59, 59, 62, 62, 65, 65, 74, 74, 84, 84, 85, 85, 94, 94, 98, 98, 101, 101, 112, 112, 114, 114, 117, 117, 120, 120, 125, 125, 132, 132, 133, 133, 135, 135, 141, 141, 145, 145, 149, 149, 154, 154, 173, 173, 186, 186, 203, 203, 214, 214], "q = (1/2, 1/2, 1/2)": [-25, -25, -25, -25, 63, 63, 63, 63, 67, 67, 67, 67, 78, 78, 78, 78, 88, 88, 88, 88, 96, 96, 96, 96, 106, 106, 106, 106, 112, 112, 112, 112, 121, 121, 121, 121, 124, 124, 124, 124, 130, 130, 130, 130, 135, 135, 135, 135, 139, 139, 139, 139, 164, 164, 164, 164, 198, 198, 198, 198], "q = (1/2, 1/2, 0)": [-24, -24, -24, -24, 62, 62, 62, 62, 69, 69, 69, 69, 73, 73, 73, 73, 92, 92, 92, 92, 99, 99, 99, 99, 106, 106, 106, 106, 112, 112, 112, 112, 120, 120, 120, 120, 125, 125, 125, 125, 130, 130, 130, 130, 135, 135, 135, 135, 138, 138, 138, 138, 164, 164, 164, 164, 198, 198, 198, 198], "q = (1/2, 0, 0)": [-18, -18, 33, 33, 41, 41, 45, 45, 54, 54, 61, 61, 64, 64, 65, 65, 72, 72, 76, 76, 86, 86, 92, 92, 96, 96, 106, 106, 109, 109, 110, 110, 116, 116, 120, 120, 125, 125, 131, 131, 131, 131, 135, 135, 140, 140, 148, 148, 152, 152, 156, 156, 167, 167, 193, 193, 196, 196, 209, 209], "q = (1/2, 0, 1/2)": [-8, -8, 26, 26, 40, 40, 43, 43, 56, 56, 65, 65, 66, 66, 67, 67, 71, 71, 75, 75, 83, 83, 95, 95, 104, 104, 105, 105, 109, 109, 110, 110, 110, 110, 116, 116, 125, 125, 131, 131, 131, 131, 134, 134, 140, 140, 148, 148, 150, 150, 156, 156, 170, 170, 189, 189, 204, 204, 206, 206]}, "dispersion_cm-1": {"(ζ, 0, 0)": {"ζ = 0": [-52, 0, 0, 0, 22, 36, 41, 43, 47, 47, 52, 61, 63, 64, 68, 74, 76, 79, 82, 83, 84, 84, 90, 93, 97, 98, 98, 105, 110, 113, 114, 116, 116, 117, 120, 121, 124, 124, 130, 131, 131, 132, 133, 138, 140, 141, 142, 144, 147, 153, 154, 154, 177, 185, 186, 187, 191, 196, 209, 215], "ζ = 1/4*": [-33, -15, 21, 24, 34, 37, 44, 46, 46, 55, 55, 60, 61, 63, 71, 71, 75, 77, 80, 81, 83, 87, 90, 94, 97, 99, 101, 103, 105, 106, 109, 111, 115, 116, 119, 121, 124, 125, 130, 132, 134, 135, 136, 136, 140, 141, 145, 147, 151, 152, 154, 155, 168, 178, 191, 192, 193, 195, 207, 214], "ζ = 1/2": [-18, -18, 33, 33, 41, 41, 45, 45, 54, 54, 61, 61, 64, 64, 65, 65, 72, 72, 76, 76, 86, 86, 92, 92, 96, 96, 106, 106, 109, 109, 110, 110, 116, 116, 120, 120, 125, 125, 131, 131, 131, 131, 135, 135, 140, 140, 148, 148, 152, 152, 156, 156, 167, 167, 193, 193, 196, 196, 209, 209]}, "(0, ζ, 0)": {"ζ = 0": [-52, 0, 0, 0, 36, 41, 43, 47, 47, 52, 60, 61, 64, 68, 74, 76, 79, 80, 82, 83, 84, 90, 93, 97, 98, 98, 105, 110, 111, 113, 114, 116, 117, 117, 120, 121, 124, 129, 131, 131, 132, 133, 136, 138, 141, 142, 144, 147, 150, 153, 154, 169, 170, 177, 185, 186, 191, 196, 209, 212], "ζ = 1/4*": [-29, -26, 47, 56, 57, 62, 64, 64, 67, 69, 71, 73, 77, 80, 81, 84, 86, 87, 89, 90, 92, 95, 95, 97, 99, 104, 105, 107, 109, 110, 111, 112, 117, 117, 121, 123, 125, 126, 127, 128, 129, 131, 134, 135, 135, 141, 142, 143, 147, 148, 149, 157, 157, 160, 162, 168, 192, 197, 200, 201], "ζ = 11/24*": [-56, -47, -44, -31, 64, 65, 65, 66, 69, 69, 73, 73, 73, 75, 78, 79, 82, 84, 92, 93, 96, 96, 99, 100, 101, 103, 109, 109, 113, 114, 115, 115, 117, 118, 120, 121, 124, 126, 126, 128, 128, 129, 130, 131, 134, 134, 134, 135, 138, 140, 142, 144, 159, 163, 166, 166, 195, 196, 199, 199], "ζ = 1/2": [-54, -54, -40, -40, 65, 65, 65, 65, 69, 69, 73, 73, 73, 73, 80, 80, 82, 82, 93, 93, 96, 96, 100, 100, 102, 102, 109, 109, 114, 114, 115, 115, 117, 117, 120, 120, 125, 125, 127, 127, 128, 128, 130, 130, 134, 134, 134, 134, 139, 139, 143, 143, 161, 161, 166, 166, 196, 196, 199, 199]}, "(0, 0, ζ)": {"ζ = 0": [-52, 0, 0, 0, 22, 36, 41, 44, 47, 47, 52, 61, 63, 64, 68, 74, 76, 79, 80, 83, 84, 86, 90, 94, 97, 98, 98, 105, 110, 113, 114, 116, 116, 117, 117, 120, 124, 129, 129, 131, 131, 132, 134, 136, 138, 141, 142, 145, 150, 153, 154, 158, 169, 178, 185, 186, 196, 209, 212, 214], "ζ = 1/4*": [-49, -18, 12, 13, 22, 35, 36, 42, 49, 54, 54, 59, 62, 62, 66, 70, 73, 77, 83, 83, 84, 86, 93, 95, 97, 98, 98, 103, 111, 113, 113, 115, 117, 117, 117, 122, 123, 127, 131, 131, 132, 132, 134, 136, 140, 141, 142, 145, 149, 153, 154, 156, 170, 176, 185, 186, 198, 207, 213, 214], "ζ = 1/2": [-39, -39, 24, 24, 25, 25, 43, 43, 47, 47, 59, 59, 62, 62, 65, 65, 74, 74, 84, 84, 85, 85, 94, 94, 98, 98, 101, 101, 112, 112, 114, 114, 117, 117, 120, 120, 125, 125, 132, 132, 133, 133, 135, 135, 141, 141, 145, 145, 149, 149, 154, 154, 173, 173, 186, 186, 203, 203, 214, 214]}}, "density_of_states": {"bin_width_cm-1": 20, "percent_of_modes": [1, 3, 5, 16, 14, 17, 20, 10, 4, 6, 2], "percent_imaginary": 2.3}, "mean_frequency_cm-1": null, "zero_point_energy_meV_per_atom": null, "vibrational_entropy_J_per_K_mol_atoms": null, "isochoric_heat_capacity_J_per_K_mol_atoms": null}, "structure": {"cell": {"a": 8.624, "b": 4.186, "c": 14.919}, "sites": [["Sr", "4c", 0.0916, 0.25, 0.1743], ["Te", "4c", 0.3311, 0.25, 0.9357], ["Se", "4c", 0.1867, 0.25, 0.7819], ["Se", "4c", 0.3603, 0.25, 0.4996], ["Se", "4c", 0.4711, 0.25, 0.1231]], "relaxed_in": "r²SCAN+rVV10", "starting_structure": "a calculated one from the Alexandria database"}, "ground_state": {"method": "r²SCAN+rVV10", "program": "our DFT code", "energy_above_hull_meV_per_atom": 23, "magnetic_order": "none"}, "notes_on_the_results": {"notes": ["There are imaginary modes at 8 of the 8 wavevectors that were calculated. The lowest calculated mode is 54i cm⁻¹ at q = (0, 1/2, 0). It has 60% of its kinetic energy on Se and 39% on Te. Se moves furthest. So the crystal would distort at 0 K, unless zero-point motion prevents it. Heat can make such a structure stable, which harmonic phonons can't show.", "The sums over the modes don't count as values, since they need every mode to be real. With every imaginary mode, which is 2.3% of all, taken as a real one of the same size, the sums over the zone give a mean frequency of 110 cm⁻¹, a zero-point energy of 20.5 meV per atom, and at 298 K an entropy of 43.5 and a heat capacity of 24.3 J/(K·mol of atoms).", "The remaining notes are on the crystal's structure and ground state.", "The crystal lies 23 meV per atom above another structure of this formula, one built by analogy with a form of SrBiSe₃, in space group P2_12_12_1.", "In r²SCAN+rVV10, a gap as narrow as this crystal's is often half the real one, or less."]}, "run_times": {"this_property": ["Our DFT code, r²SCAN+rVV10 single point, 83 runs: from 25 s (20 atoms, 128 k-points) to 3.6 min (40 atoms, 64 k-points) on 16 vCPUs, summing to 2.5 h.", "Our DFT code, r²SCAN DFPT permittivity and Born charges with their ground state (20 atoms, 72 k-points, further k-points of its own for the field's response): 4.7 min on 16 vCPUs (Intel Xeon).", "phonopy, phonon spectrum and thermal properties from given force constants (20 atoms): 4 s on 4 vCPUs (AMD EPYC).", "phonopy, phonon density of states from given force constants (20 atoms): 2 s on 4 vCPUs (AMD EPYC).", "phonopy, phonon dispersion from given force constants (20 atoms): 1 s on 4 vCPUs (AMD EPYC).", "Together these used 41 vCPU-hours."]}}